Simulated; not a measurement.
{"material": "amorphous SiO₂/largely crystalline HfO₂ with an oxide layer of 75% Dy and 25% Sn", "family": "dipole layers between amorphous silica and largely crystalline hafnia", "design": {"dopant": "Dy", "codopant": "Sn", "share": 25}, "added_cations_1e14_per_cm2": {"Dy": 5.44, "Sn": 1.81}, "method": "Learned potentials made this structure. NEP89 quenched the two films, and PET-MAD relaxed them, and then, with every mass set to 25 u, melted the middle of the stack at 5000 K, held it at 3200 K for 4.5 ps, cooled it to 1400 K in 9 ps and then to 100 K, and relaxed it. r²SCAN in our DFT code at 500 eV (PAW, Γ point, dipole correction) then relaxed it for up to 12 steps, towards 0.12 eV/Å. Atoms tagged 0 stayed where the potentials put them, and those tagged 2 moved as one body. The undoped stacks' and crystalline oxides' values were calculated beforehand in our DFT code, with the same PAW files. A threshold shift is the vacuum step of a blank, which is the same stack with a layer of HfO₂, less this stack's. The learned potential is poor for open 4f shells, so it melted Y in place of Dy, and only the DFT relaxation tells the two apart. There Dy is trivalent, with its 4f electrons held in the core, so their levels are left out of the gap.", "check_against_measurements": "This method missed its check: for six elements, differences between mean shifts were 0.32 V off, where 0.25 was allowed and predicting no change gives 0.44. That supports a large change's direction, and not its size. The other quantities are unchecked. Measured with Dy alone, in other stacks: about −0.25 V from a 1 nm cap, of which an unknown share reached the interface (Van Elshocht et al., Journal of Vacuum Science and Technology B 27, 209, 2009). No measured shift was compared for Sn.", "limits": "There is no silicon channel, gate metal or fixed charge, and the layer was put at the interface by hand. The potentials have no explicit long-range electrostatics. PET-MAD's energies favour large dipoles more than r²SCAN's do, so it probably exaggerates differences between layers. The slab's free faces can set its gap. The melt's height is fixed by an assumed volume for each oxide, which the added thickness mostly repeats.", "note": "This is one small glass. Its step scatters from glass to glass by 0.6 to 1.2 V, depending on the layer, so only the mean of many is a prediction. A state's shares are as our DFT code divides it among the atoms, and another division would give other shares.", "caution": "Some of these results are doubtful; see the notes after them.", "zero_of_the_shifts": "The blank only adds HfO₂ to HfO₂, which should shift nothing, yet its vacuum step lies 0.26 ± 0.05 V from that of the stack with no layer, for an unknown cause. So the zero of these shifts is unsure by about that much, and those from the blank were mostly more negative than the measured ones. This layer's mean shift is negative from the blank and positive from the stack with no layer, so the calculation doesn't show which way it moves a threshold.", "threshold_shift_of_all_cells_V": {"mean": -0.245, "standard_error": 0.073, "cells": 123, "mean_from_the_stack_with_no_layer": 0.01}, "r2SCAN": {"vacuum_step_hafnia_less_silica_eV": -1.155, "slab_gap_eV": 3.76, "highest_filled_state_shares": {"O": 0.95, "Si": 0.0, "Hf": 0.04, "Dy": 0.0, "Sn": 0.0}, "lowest_empty_state_shares": {"O": 0.63, "Si": 0.04, "Hf": 0.03, "Dy": 0.07, "Sn": 0.23}, "threshold_shift_V": -0.306, "largest_force_left_eV_per_angstrom": 0.061, "dopants": {"Dy": {"effective_coordination_number": 5.52, "oxygen_bond_angstrom": 2.299, "share_of_its_oxygens_on_Si": 0.32, "share_of_its_oxygens_on_Hf": 0.6}, "Sn": {"effective_coordination_number": 4.3, "oxygen_bond_angstrom": 1.977, "share_of_its_oxygens_on_Si": 0.67, "share_of_its_oxygens_on_Hf": 0.11}}, "Si_O_Si_bridges": 43, "oxygens_on_one_Si": 10, "O_O_bonds": 0}, "structure_from_the_learned_potentials": {"cell_angstrom": [10.5, 10.5, 29.0], "elements": "O Si O O O O O O O O O O O Si Si Si O O Si Si O O O O Si Si O Si Si O Si O Si O O O O Si O Si Si O O O Si O O O O O Si O O O O O O O Si O Si O Si O O Si Si Si Si O O O Hf O O Hf Hf O O O O O O O O O O O O Hf O O O Hf O Hf O O O O O O Hf O Hf O O Hf Hf Hf O O Hf O O O Hf Hf O O O O Hf O Hf Hf O Hf O Hf O Hf O O Hf Hf O O O Hf O O O Hf Dy O O O O O O O Dy Sn Sn Dy Dy O O O Dy O O Dy O", "tags": "011001110001000011001101111100011001001110000010100101100001111000110011111211222221112122211112112122211122112122221122112121221122211222111212111111111111111111111", "positions_angstrom": [[9.02, 7.674, 6.021], [7.816, 7.93, 12.164], [2.984, 8.017, 11.04], [6.569, 7.898, 8.631], [5.704, 0.952, 7.673], [2.113, 10.481, 12.002], [7.544, 6.25, 12.289], [2.535, 1.532, 9.949], [7.184, 9.766, 6.083], [5.627, 4.313, 5.455], [6.888, 3.154, 7.34], [0.675, 3.833, 13.894], [9.786, 10.264, 5.981], [10.114, 6.482, 6.359], [3.222, 9.884, 6.301], [6.782, 3.162, 5.712], [8.782, 8.331, 13.404], [1.264, 8.186, 13.032], [4.653, 4.762, 6.721], [9.652, 3.538, 5.996], [5.705, 5.97, 10.381], [0.751, 6.98, 10.306], [3.261, 10.345, 7.853], [5.832, 2.35, 9.738], [6.094, 5.573, 11.912], [1.966, 7.866, 9.726], [1.651, 9.434, 9.525], [4.345, 5.464, 14.375], [9.175, 4.836, 8.618], [6.327, 1.685, 5.221], [5.993, 0.391, 6.149], [6.769, 10.283, 9.872], [3.002, 1.223, 11.498], [0.166, 2.249, 5.854], [3.303, 5.57, 6.296], [10.121, 6.016, 12.369], [5.41, 5.811, 7.687], [2.508, 6.942, 6.713], [4.553, 0.748, 11.335], [7.318, 2.812, 12.622], [7.62, 8.977, 9.328], [2.224, 7.022, 8.306], [3.272, 8.268, 6.221], [9.987, 6.098, 7.951], [8.67, 9.215, 6.512], [1.891, 0.118, 5.68], [8.327, 8.289, 10.639], [4.352, 3.371, 7.557], [6.949, 1.407, 11.938], [10.084, 5.055, 5.549], [0.534, 0.724, 6.383], [9.989, 4.65, 10.01], [1.067, 7.062, 6.002], [2.7, 2.494, 12.481], [6.211, 3.977, 12.234], [8.748, 9.251, 8.133], [8.274, 3.358, 5.14], [9.363, 3.619, 7.579], [5.638, 2.512, 8.146], [2.952, 4.766, 13.91], [6.024, 0.994, 10.672], [3.635, 9.154, 13.487], [0.382, 5.592, 10.998], [4.597, 10.316, 5.581], [0.81, 0.624, 8.013], [6.348, 6.304, 8.886], [2.003, 3.917, 12.902], [2.536, 8.922, 12.36], [2.168, 0.381, 8.903], [7.698, 5.417, 8.882], [6.806, 10.045, 15.298], [1.651, 4.678, 11.514], [0.187, 7.515, 18.266], [5.791, 6.418, 17.884], [5.637, 3.684, 18.139], [1.989, 0.728, 23.428], [1.968, 10.074, 19.689], [0.262, 6.123, 19.832], [3.738, 7.127, 23.859], [3.738, 9.934, 23.8], [7.237, 9.936, 23.808], [7.24, 1.878, 23.858], [3.739, 4.685, 23.805], [3.586, 0.858, 19.901], [7.019, 1.924, 16.653], [3.706, 6.084, 19.467], [8.978, 4.731, 21.852], [0.098, 10.114, 15.283], [8.987, 7.453, 22.044], [8.988, 0.731, 23.43], [5.487, 9.979, 21.846], [8.969, 1.027, 18.115], [1.838, 8.889, 17.922], [7.271, 2.244, 18.733], [7.224, 8.764, 20.218], [1.989, 5.979, 23.432], [8.993, 8.826, 18.157], [7.23, 6.116, 19.993], [8.977, 9.98, 21.846], [0.265, 8.749, 20.099], [7.236, 4.687, 23.813], [5.487, 4.731, 21.851], [5.49, 0.73, 23.432], [7.684, 2.702, 14.217], [5.463, 5.047, 19.623], [3.762, 8.864, 20.108], [3.738, 1.875, 23.858], [0.239, 3.316, 22.332], [0.161, 2.266, 18.467], [1.997, 4.993, 19.606], [1.986, 4.727, 21.85], [8.938, 6.315, 18.081], [3.74, 8.565, 22.329], [1.989, 2.2, 22.04], [5.489, 7.452, 22.046], [1.986, 9.976, 21.845], [5.421, 10.134, 19.829], [8.985, 4.994, 19.741], [0.236, 9.935, 23.798], [0.239, 7.127, 23.858], [8.853, 3.635, 18.22], [5.922, 9.184, 18.056], [0.239, 8.564, 22.328], [7.314, 0.765, 20.084], [7.238, 3.321, 22.335], [9.032, 10.149, 19.723], [7.24, 7.129, 23.86], [3.739, 3.316, 22.332], [0.196, 3.574, 20.12], [5.541, 0.222, 16.632], [0.24, 1.876, 23.857], [8.987, 5.981, 23.435], [5.491, 2.203, 22.046], [7.236, 3.607, 20.242], [7.318, 7.57, 18.558], [5.49, 5.98, 23.436], [8.989, 2.204, 22.044], [0.237, 4.685, 23.803], [0.231, 0.79, 19.943], [3.633, 2.264, 18.44], [3.736, 3.607, 20.095], [1.988, 7.45, 22.042], [1.913, 3.569, 18.102], [7.238, 8.57, 22.332], [3.738, 7.394, 17.549], [3.883, 1.484, 16.487], [1.692, 6.1, 17.745], [8.727, 3.35, 12.004], [4.133, 6.714, 15.382], [5.476, 1.185, 18.493], [4.085, 9.333, 16.208], [5.331, 4.392, 14.994], [8.8, 1.018, 15.706], [9.314, 4.578, 13.393], [10.433, 8.312, 14.43], [2.219, 10.486, 16.177], [5.374, 8.449, 14.276], [6.404, 8.594, 12.425], [8.943, 4.972, 15.266], [5.022, 6.164, 13.019], [0.519, 4.7, 16.172], [1.863, 1.023, 18.081], [0.222, 7.123, 15.955], [6.989, 4.053, 16.128], [10.454, 2.5, 16.4]]}, "structure_after_r2SCAN": {"cell_angstrom": [10.5, 10.5, 29.0], "elements": "O Si O O O O O O O O O O O Si Si Si O O Si Si O O O O Si Si O Si Si O Si O Si O O O O Si O Si Si O O O Si O O O O O Si O O O O O O O Si O Si O Si O O Si Si Si Si O O O Hf O O Hf Hf O O O O O O O O O O O O Hf O O O Hf O Hf O O O O O O Hf O Hf O O Hf Hf Hf O O Hf O O O Hf Hf O O O O Hf O Hf Hf O Hf O Hf O Hf O O Hf Hf O O O Hf O O O Hf Dy O O O O O O O Dy Sn Sn Dy Dy O O O Dy O O Dy O", "tags": "011001110001000011001101111100011001001110000010100101100001111000110011111211222221112122211112112122211122112122221122112121221122211222111212111111111111111111111", "positions_angstrom": [[9.02, 7.674, 6.021], [7.794, 7.773, 12.057], [3.078, 8.065, 10.979], [6.569, 7.898, 8.631], [5.704, 0.952, 7.673], [2.154, 10.504, 11.989], [7.533, 6.1, 12.172], [2.557, 1.546, 9.911], [7.184, 9.766, 6.083], [5.627, 4.313, 5.455], [6.888, 3.154, 7.34], [0.76, 3.417, 13.536], [9.786, 10.264, 5.981], [10.114, 6.482, 6.359], [3.222, 9.884, 6.301], [6.782, 3.162, 5.712], [8.751, 8.144, 13.306], [1.208, 8.11, 12.742], [4.653, 4.762, 6.721], [9.652, 3.538, 5.996], [5.636, 5.938, 10.312], [0.811, 6.968, 10.328], [3.261, 10.345, 7.853], [5.826, 2.298, 9.73], [6.071, 5.465, 11.795], [1.999, 7.87, 9.718], [1.645, 9.437, 9.531], [4.395, 5.224, 14.287], [9.175, 4.836, 8.618], [6.327, 1.685, 5.221], [5.993, 0.391, 6.149], [6.852, 10.245, 9.806], [3.103, 1.16, 11.405], [0.166, 2.249, 5.854], [3.303, 5.57, 6.296], [10.224, 5.815, 12.403], [5.41, 5.811, 7.687], [2.508, 6.942, 6.713], [4.568, 0.512, 11.16], [7.324, 2.754, 12.348], [7.66, 8.922, 9.311], [2.224, 7.022, 8.306], [3.272, 8.268, 6.221], [9.987, 6.098, 7.951], [8.67, 9.215, 6.512], [1.891, 0.118, 5.68], [8.383, 8.181, 10.574], [4.352, 3.371, 7.557], [6.89, 1.288, 11.896], [10.084, 5.055, 5.549], [0.534, 0.724, 6.383], [10.061, 4.656, 9.973], [1.067, 7.062, 6.002], [3.024, 2.492, 12.321], [6.171, 3.861, 12.014], [8.748, 9.251, 8.133], [8.274, 3.358, 5.14], [9.363, 3.619, 7.579], [5.638, 2.512, 8.146], [2.894, 4.578, 13.964], [6.038, 0.889, 10.585], [3.461, 9.092, 13.584], [0.477, 5.554, 10.975], [4.597, 10.316, 5.581], [0.81, 0.624, 8.013], [6.348, 6.304, 8.886], [2.129, 3.783, 12.726], [2.512, 8.915, 12.291], [2.168, 0.381, 8.903], [7.698, 5.417, 8.882], [6.851, 9.689, 14.839], [1.814, 4.67, 11.408], [0.448, 7.116, 17.888], [6.053, 6.042, 17.518], [5.956, 3.33, 17.754], [2.264, 0.28, 23.005], [2.212, 9.692, 19.27], [0.529, 5.707, 19.452], [4.013, 6.679, 23.436], [4.013, 9.486, 23.377], [7.512, 9.488, 23.385], [7.515, 1.429, 23.435], [4.014, 4.236, 23.382], [3.841, 0.43, 19.495], [7.292, 1.605, 16.241], [3.987, 5.666, 19.19], [9.254, 4.283, 21.429], [0.268, 9.712, 15.05], [9.262, 7.004, 21.621], [9.263, 0.282, 23.007], [5.762, 9.531, 21.424], [9.251, 0.632, 17.684], [2.048, 8.527, 17.533], [7.548, 1.86, 18.33], [7.514, 8.356, 19.822], [2.264, 5.53, 23.009], [9.266, 8.431, 17.74], [7.503, 5.716, 19.617], [9.253, 9.531, 21.423], [0.524, 8.338, 19.699], [7.512, 4.238, 23.39], [5.763, 4.282, 21.428], [5.765, 0.281, 23.009], [7.85, 2.758, 13.907], [5.749, 4.651, 19.256], [4.054, 8.426, 19.596], [4.013, 1.427, 23.435], [0.514, 2.867, 21.909], [0.441, 1.885, 18.07], [2.268, 4.589, 19.226], [2.261, 4.278, 21.427], [9.195, 5.918, 17.716], [4.016, 8.116, 21.906], [2.264, 1.752, 21.618], [5.764, 7.004, 21.624], [2.261, 9.527, 21.422], [5.704, 9.757, 19.409], [9.255, 4.596, 19.345], [0.511, 9.486, 23.375], [0.514, 6.679, 23.435], [9.129, 3.231, 17.842], [6.311, 8.87, 17.665], [0.514, 8.116, 21.905], [7.599, 0.365, 19.665], [7.514, 2.872, 21.912], [9.295, 9.735, 19.307], [7.515, 6.68, 23.438], [4.014, 2.867, 21.909], [0.493, 3.157, 19.715], [5.798, -0.065, 16.257], [0.515, 1.427, 23.434], [9.262, 5.533, 23.012], [5.766, 1.754, 21.623], [7.502, 3.197, 19.841], [7.592, 7.178, 18.17], [5.765, 5.532, 23.013], [9.264, 1.755, 21.621], [0.512, 4.237, 23.38], [0.484, 0.39, 19.531], [3.858, 1.857, 18.036], [3.997, 3.171, 19.673], [2.264, 7.001, 21.62], [2.162, 3.212, 17.666], [7.513, 8.121, 21.909], [3.974, 7.111, 17.421], [4.125, 1.146, 16.073], [2.018, 5.756, 17.419], [8.701, 3.245, 11.64], [4.217, 6.485, 15.254], [5.725, 0.864, 18.138], [4.344, 9.008, 16.056], [5.439, 4.161, 14.796], [9.18, 0.744, 15.421], [9.404, 4.209, 13.21], [10.46, 7.931, 14.2], [2.49, 10.058, 15.738], [5.321, 8.194, 14.075], [6.345, 8.39, 12.208], [9.246, 4.668, 15.097], [4.949, 5.961, 12.892], [0.916, 4.374, 15.786], [2.126, 0.648, 17.681], [0.488, 6.745, 15.65], [7.198, 3.83, 15.883], [10.747, 2.144, 16.001]]}, "notes_on_the_results": {"known_limit": "Where our DFT code holds a lanthanide's 4f shell in the core, it uses pslibrary's PAW files with an added f projector. That projector was set by agreement with VASP, so a repeat in VASP isn't wholly independent. "}, "run_times": ["melt and quench of 2 cells with the learned potential PET-MAD, 64 runs (165 atoms): 2,145 to 5,283 s each on 4 vCPUs (AMD EPYC, Intel Xeon).", "r²SCAN relaxation in our DFT code, 126 runs (165 atoms): 118 to 1,327 s each on 16 vCPUs (AMD EPYC, Intel Xeon).", "HSE06 single point in our DFT code, 4 runs (165 atoms): 868 to 1,175 s each on 16 vCPUs (AMD EPYC, Intel Xeon)."]}